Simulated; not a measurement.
{"formula": "La3Rh4Ge4", "space_group": "Immm", "property": "optical response and colour of a metal", "method": {"name": "r²SCAN", "program": "dft", "known_error": "In our tests on 21 metals, its reflectance near 633 nm missed the measured one by 4 percentage points in the median, but by 19 to 28 in copper, TiN and AuAl₂, and in an earlier test by 38 in VN."}, "notes": ["The spectrum is that of independent particles, without local fields or spin–orbit coupling. The free electrons' damping isn't calculated, but taken as 0.1 eV. The transitions between bands are smeared by 0.1 eV, and their lifetimes, which would smooth peaks and dips, are left out.", "A reflectance is a flat surface's at normal incidence, and the colour is that of its mirror reflection in daylight. They and ε are means over polarisations. The film is free-standing and has that mean ε, and the sunlight is AM1.5G. The sphere is far smaller than the wavelength, and a value for a range is a mean over photon energy. The dip is the lowest clear local minimum from 390 to 750 nm, and its place is only rough.", "r²SCAN misplaces the f levels of La, so the transitions from or to them are unreliable.", "The lowest plasmon is taken as the first energy at which ε₁ rises through zero with an ε₂ under 2, or under 5 if that zero is sharp. The strongest peak of energy loss can lie far higher. Over 8 eV ε₁ often grazes zero, so the plasmon can be many eV wide, and another zero could have counted. Its energy hasn't been tested against measurement."], "values": {"unscreened_plasma_energy_of_free_electrons_eV": 2.85, "least_unscreened_plasma_energy_over_polarisations_eV": 2.01, "polarisation_of_plasmon_and_onset": "along a", "lowest_plasmon_eV": 13.15, "interband_onset_eV": null, "reflectance_percent": {"450 nm": 46, "550 nm": 43, "633 nm": 47, "650 nm": 49}, "permittivity_at_633_nm": {"ε1": 0.05, "ε2": 13}, "dip_in_reflectance": {"wavelength_nm": 570, "reflectance_percent": 42}, "interband_ε2": {"0.5 eV": 64, "0.75 eV": 46, "1 eV": 44, "1.25 eV": 26, "1.5 eV": 20, "2 eV": 13, "3 eV": 14, "5 eV": 8.1}, "colour_CIELAB": {"L*": 72, "a*": 2, "b*": -3, "C*": 3}, "sunlight_absorbed_by_an_opaque_piece_percent": 45, "daylight_through_a_10_nm_film_percent": 32, "width_of_hyperbolic_range_eV": 0.0, "absorption_of_a_small_sphere_in_water_um2_per_um3": {"400 to 700 nm": 17, "700 to 1350 nm": 5.7}, "mean_interband_ε2_from_800_to_2500_nm": 38}, "structure": {"cell": {"a": 4.19, "b": 4.246, "c": 25.354}, "sites": [["La", "2a", 0, 0, 0], ["La", "4j", 0.5, 0, 0.3556], ["Rh", "4i", 0, 0, 0.2498], ["Rh", "4j", 0.5, 0, 0.1006], ["Ge", "4i", 0, 0, 0.4506], ["Ge", "4j", 0.5, 0, 0.1989]], "relaxed_in": "r²SCAN", "starting_structure": "a calculated one from the Materials Project"}, "ground_state": {"method": "r²SCAN", "program": "dft", "energy_above_hull_meV_per_atom": 0, "magnetic_order": "none"}, "notes_on_the_results": {"notes": ["The free electrons' plasma energy is 2.85 eV (3.3 along a, 3.1 along b and 2.0 along c). The plasmon is given for light polarised along a, where the crystal conducts best. That polarisation's ε₁ first rises through zero at 0.59 eV, but with an ε₂ of 35 that is too damped to count as a plasmon. The lowest zero that is sharp, or has little loss, is the plasmon at 13.15 eV.", "For light polarised along a, the ε₂ of the transitions between bands is already over 1 at 0.3 eV, the lowest energy that is looked at, so no onset is given. A clear window, in which it stays under 1 just above the plasmon, is looked for only where the plasmon lies under 5 eV.", "At 633 nm, by axis, ε is 2.7 + 16i along a, −0.82 + 14i along b and −1.7 + 9.4i along c. Depending on the polarisation, it reflects 47% along a, 49% along b and 45% along c, a contrast of 3 points by the unrounded values.", "The absorption of a small sphere of it in water has no strong, clear peak between 0.5 and 5 eV, but rises to 55 μm² per μm³ by 5 eV. The sphere's plasmon needs ε₁ near −3.5 and a small ε₂.", "From 0.86 eV to 2.04 eV, ε₁ is negative for one polarisation and positive for another, and that is the widest of several such stretches. But to count as hyperbolic it has to be larger in size than ε₂ in both, and no such range is 0.05 eV wide. Within that stretch it comes nearest at 1.60 eV, where ε is 5.4 + 18i along a, 0.08 + 24i along b and −14 + 13i along c."]}, "run_times": {"this_property": ["r²SCAN single point with independent-particle optics (11 atoms, 256 k-points, 121 empty bands): 55 min on 4 vCPUs (AMD EPYC)."]}}